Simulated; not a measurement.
{"formula": "Cd4SeS3", "space_group": "R3m", "property": "point defect", "of": {"defect": "N on S's site", "site": ["S", "3a", 0, 0, 0.0617]}, "method": {"name": "r²SCAN+rVV10 supercell at one k-point, searched from several starting structures in PBEsol, corrected for its size, and set against HSE06's band edges", "program": "VASP 6.6.1, with our DFT code for the band edges and the permittivity, and pydefect 0.10.1 for the correction", "known_error": "Twenty-four acceptors' levels were 0.26 eV from measured ones on average, and mostly too deep, and localised holes were up to 0.8 eV too deep; formation energies were 0.5 eV off for Schottky and Frenkel pairs, nearly all in halides, and a like calculation of neutral oxygen vacancies was 0.8 eV off."}, "notes": ["N₂ is taken as no richer than at 1000 K and 1 bar, and all else is at 0 K.", "Only the nearest neighbours are listed, so longer bonds may be left out.", "The remaining notes are on the crystal's structure and ground state.", "The gap in r²SCAN+rVV10 is typically 20 to 30% too narrow, by our tests."], "caution": "Some of these results are doubtful; see the notes after them.", "values": {"host_band_gap_eV": 1.71, "stable_charges": [0, -1], "further_charges_may_be_stable": true, "transition_levels": [{"charges": "0/-1", "above_valence_band_eV": 0.3, "below_conduction_band_eV": 1.41}], "formation_energy_with_fermi_level_at_valence_band_top_eV": {"+3": 3.74, "+2": 3.51, "+1": 3.78, "0": 3.43, "-1": 3.73}, "formation_energy_with_fermi_level_in_mid_gap_eV": 2.88, "growth_for_these_energies": {"favours_the_defect": "most", "chemical_potentials_from_elements_at_0_K_eV": {"N": -1.03, "S": -1.57}, "in_equilibrium_with": ["the phases into which the crystal would decompose, in its place", "elemental Cd", "N₂ gas at 1000 K and 1 bar", "solid CdSe from the Materials Project"]}, "unpaired_electrons": {"0": 1, "-1": 0}}, "structure": {"cell": {"a": 4.179, "c": 40.993}, "sites": [["Cd", "3a", 0, 0, 0], ["Cd", "3a", 0, 0, 0.2447], ["Cd", "3a", 0, 0, 0.4964], ["Cd", "3a", 0, 0, 0.7481], ["Se", "3a", 0, 0, 0.3091], ["S", "3a", 0, 0, 0.0617], ["S", "3a", 0, 0, 0.5582], ["S", "3a", 0, 0, 0.8099]], "relaxed_in": "r²SCAN+rVV10", "starting_structure": "a calculated one from the Alexandria database"}, "ground_state": {"method": "r²SCAN+rVV10", "program": "our DFT code", "energy_above_hull_meV_per_atom": 7, "magnetic_order": "none"}, "notes_on_the_results": {"notes": ["Charges from +3 to −1 were calculated, in a supercell of 56 atoms whose images lie 11.1 Å apart. There, at one mean-value k-point, away from Γ, VASP relaxed 19 defect structures with PBEsol, and then, with r²SCAN+rVV10, the best at each charge that the defect held. A relaxation stops, often at its first step in the second functional, once it is predicted to gain under 4 meV more in the first or 8 meV in the second, and that gain is counted. One that runs out of steps may have up to 50 meV left. The size correction (after Kumagai and Oba) uses a static permittivity of 9.2. Of three sites it is on the one that is lowest at a charge of −1, by 0.03 and 0.04 eV in PBEsol. Its other charges were started only there, and on another site its levels may differ.", "Aligned by the mean electrostatic potential, HSE06's valence-band top lies 0.31 eV below r²SCAN+rVV10's, and its conduction-band bottom 0.26 eV above r²SCAN+rVV10's, whose gap is 1.15 eV with the supercell's settings. Unless it is said below, a deep level stays put while those edges move, so its depth changes by that edge's shift.", "At the level (0/−1) the hole is localised on a single N (one with 4 Cd neighbours), though it is at the point of spreading. Its energy is taken from the orbital that it empties, in the distorted cell with that orbital filled, since r²SCAN would spread it out, and moves with the valence-band top from r²SCAN to HSE06. In our tests holes that spread this far over their neighbours came out 0.2 to 0.3 eV too deep in a cell of the usual size. So this acceptor may really be shallow. It isn't known whether the defect can turn positive, since no starting structure put a second hole into the first one's distortion.", "At a charge of −1, it has 4 Cd at 2.17 Å, where S had 4 Cd at 2.54 Å. At a charge of 0 the defect has the localised hole. 34% of its orbital is on one N, with 7% on one Se nearby. The N's 4 bonds to Cd, of 2.17 Å, change by between −0.01 and +0.16 Å.", "At a charge of +1 it or the atoms near it can rearrange, but the best such structure that was found misses being stable by 0.36 eV where it comes nearest: it has 1 S at 1.81 Å and 3 Cd at 2.25 Å, where S had 4 Cd at 2.54 Å (of which 1 Cd is now 4.36 Å away), and lies 1.2 Å off the site, and one S atom has moved 1.3 Å towards the defect's site.", "These energies put the crystal 7 meV per atom above its competing phases of other formulas, which is within the functional's error, so it is taken as level with them, which narrows the chemical potentials' range or fixes them.", "The following capture's numbers are only for information, and aren't settled, since the carrier is loosely trapped, and in GaN such a one's emission came out 0.8 eV too low. At a charge of 0 the defect can capture an electron from the conduction-band bottom, which frees 1.41 eV. The atoms then move, by 3.7 amu^½ Å in mass-weighted distance, and give 0.38 eV to phonons, so the emission peaks at 1.03 eV. Of that relaxation, 0.12 eV is the correction for the cell's size, mostly for the ions' polarisation beyond it. The motion and its forces are only those within the cell. By the forces that set off that motion, the phonons' mean energy is 30 meV, and so the Huang–Rhys factor is 13. That makes the band 0.25 eV wide at half its height in the cold, and 0.35 eV at 300 K. The two states' parabolas cross 0.69 eV up, which is the classical barrier to capture without light. Any error in HSE06's gap passes into these energies.", "The remaining notes are on the crystal's structure and ground state.", "Another structure of this formula, one from Alexandria in space group Pmn2_1, lies 5 meV per atom below the crystal."]}, "run_times": {"this_property": ["Our DFT code, r²SCAN single point, 2 runs (8 atoms): 6 s (64 k-points) and 13 s (196 k-points) on 4 vCPUs (AMD EPYC).", "Our DFT code, r²SCAN single point with band energies, 3 runs (8 atoms): from 8 s (64 k-points, bands at 7 k-points) to 15 s (64 k-points, bands at 41 k-points) on 4 vCPUs (AMD EPYC), summing to 33 s.", "Our DFT code, HSE06 single point (8 atoms, 100 k-points): 40 s on 16 vCPUs (AMD EPYC).", "Our DFT code, r²SCAN DFPT Γ-point phonons, permittivity and Born charges with their ground state (8 atoms, 128 k-points, 432-point k-mesh for the density and further k-points of its own for the field's response): 83 s on 16 vCPUs (AMD EPYC).", "pydefect, finite-size charge corrections, 23 runs: 2 to 3 s each on 4 vCPUs, summing to 47 s.", "Its runs, timed or not, include those on the perfect crystal, and any on an element, but not those behind its hull of competing phases."]}}